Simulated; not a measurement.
{"material": "Fm-3m Co₂MnSi(110) on Fm-3m Ir(110)", "family": "joints between two conductors", "design": {"substrate": "Ir", "film": "Co2MnSi", "fit": 1}, "method": "One abrupt interface between two stoichiometric slabs in vacuum, at 0 K, with the film strained to the substrate. Each crystal was relaxed beforehand in r²SCAN+rVV10 in VASP. The learned potential PET-MAD ranked its faces and endings, and with D3 chose the arrangement, and but for a ferromagnet set the film's thinning and inner displacements and each slab's far face, which DFT holds as they are. r²SCAN+rVV10 in our DFT code (PAW, 480 eV, dipole correction) relaxed up to 6 Å on each side of the interface, and the same atoms of each slab alone, for up to three pairs of endings. The values are those of the pair with the highest work of separation less what its two cuts cost in the potential.", "check_against_measurements": {"summary": "The works were compared with published values for 30 pairs. The 6 pairs of solid elements, whose values rest on estimated surface energies, were 0.27 J/m² off (root mean square), but the 24 of a metal on a carbide, nitride or boride, mostly measured as liquid drops and then raised by 28% (the median by which the solid metals' calculated surface energies exceed their liquids' measured surface tensions), were 1.3 J/m² too high on average, and their differences hardly beat predicting none (1.15 against 1.26 J/m²). The work functions of 41 faces, nearly all of elements, were 0.31 eV off, and 0.11 eV too low on average. Works between other compounds, and the distance, are unchecked. About a fifth of the library was added after this comparison: most of its magnets, ordered alloys and semimetals, every crystal of over 24 atoms, and those with Pr, Nd or a noble gas.", "properties": {"work of separation": {"bar": "missed, with an error in a change of 1.18 J/m², against a bar of 0.45 and 1.44 for predicting no change", "least_change_taken_as_resolved": "1.45 J/m²"}, "contact potential": {"bar": "missed, with an error in a change of 0.41 eV, against a bar of 0.30 and 0.82 for predicting no change", "least_change_taken_as_resolved": "0.45 eV"}}}, "warnings": ["Nothing tests whether the two crystals would react, or whether this interface could be grown. Other faces, endings or oxygen contents can give very different values."], "substrate": {"formula": "Ir", "space_group": "Fm-3m", "lattice_lengths_A": [3.833, 3.833, 3.833], "face": "(110)", "cells_in_the_ending": 1, "outer_planes_before_relaxing": "Ir, Ir at 1.4 Å, Ir at 2.7 Å", "bare_work_function_eV": 5.08}, "film": {"formula": "Co2MnSi", "space_group": "Fm-3m", "lattice_lengths_A": [5.573, 5.573, 5.573], "face": "(110)", "cells_in_the_ending": 1, "outer_planes_before_relaxing": "Co₂MnSi, Co₂MnSi at 2.0 Å", "bare_work_function_eV": 4.77}, "fit": "1 cell of Co₂MnSi(110) on 2 of Ir(110), with [1-10] along [001], in 20.8 Å² and 42 atoms; the film is strained by −2.7% and −2.7% in the plane and +3.0% along its normal", "values": {"work_of_separation_J_per_m2": 5.25, "shortest_distance_across_A": 2.45, "contact_potential_eV": -0.31}, "standard_errors": {}, "definitions": {"work_of_separation_J_per_m2": "The energy to part the interface into two relaxed slabs, with the film still strained.", "shortest_distance_across_A": "The shortest distance between an atom of the substrate and one of the film.", "contact_potential_eV": "The film's work function less the substrate's, on the bare faces that join."}, "search": ["the learned potential PET-MAD, with D3's dispersion, relaxed 32 placings, and has a work of separation of 5.20 J/m² for this one", "Co₂MnSi ends, before relaxing and in one cell of its face, in Co₂MnSi, Co₂MnSi at 2.0 Å", "the potential has no spin, and was given Ni in place of Co", "in the search, ferromagnetic Co₂MnSi kept its bulk's structure throughout"], "other_endings": [], "bonding": "shortest distance across 2.45 Å (Si–Ir, the film's atom first); contacts within 1.17 times their covalent radii and 0.7 Å of both atoms' shortest: Si–Ir 9.6 per nm² at 2.45 Å, Mn–Ir 9.6 per nm² at 2.46 Å, Co–Ir 19.3 per nm² at 2.74 Å", "structure": {"cell_A": [[0.0, 3.833, 0.0], [-5.42, 0.0, 0.0], [0.0, 0.0, 35.84]], "symbols": "Ir Ir Ir Ir Ir Ir Ir Ir Ir Ir Ir Ir Ir Ir Ir Ir Ir Ir Co Co Mn Si Co Co Mn Si Co Co Mn Si Co Co Mn Si Co Co Mn Si Co Co Mn Si", "substrate_atoms": 18, "positions_from_the_learned_potential_A": [[-2.71, 3.83, 6.5], [-1.35, 1.92, 7.7], [-2.71, 3.83, 9.1], [-1.35, 1.92, 10.48], [-2.71, 0.0, 11.8], [-1.36, 1.92, 13.16], [-2.71, 3.83, 14.53], [-1.35, 1.92, 15.9], [-2.71, 0.0, 17.22], [-5.42, 3.83, 6.5], [-4.06, 1.92, 7.7], [-5.42, 3.83, 9.1], [-4.06, 1.92, 10.48], [0.0, 0.0, 11.8], [-4.07, 1.92, 13.15], [-5.42, 0.0, 14.53], [-4.07, 1.92, 15.89], [-5.42, 3.83, 17.22], [-0.0, 0.0, 29.34], [-2.71, 0.0, 29.34], [-1.36, 1.92, 29.34], [-4.07, 1.92, 29.34], [-2.71, 1.92, 27.31], [-0.0, 1.92, 27.31], [-4.07, 0.0, 27.31], [-1.36, 0.0, 27.31], [-0.0, 0.0, 25.28], [-2.71, 0.0, 25.28], [-1.36, 1.92, 25.28], [-4.07, 1.92, 25.28], [-2.71, 1.92, 23.25], [-0.0, 1.92, 23.25], [-4.07, 0.0, 23.25], [-1.36, 0.0, 23.25], [-0.0, 0.0, 21.22], [-2.71, 0.0, 21.22], [-1.36, 1.92, 21.22], [-4.07, 1.92, 21.22], [-2.71, 1.92, 19.19], [-0.0, 1.92, 19.19], [-4.07, 0.0, 19.19], [-1.36, 0.0, 19.19]], "relaxed_positions_A": [[-2.71, 3.83, 6.5], [-1.35, 1.92, 7.7], [-2.71, 3.83, 9.1], [-1.35, 1.92, 10.48], [-2.71, 0.0, 11.8], [-1.36, 1.92, 13.17], [-2.71, 3.83, 14.52], [-1.36, 1.92, 15.87], [-2.7, 0.0, 17.18], [-5.42, 3.83, 6.5], [-4.06, 1.92, 7.7], [-5.42, 3.83, 9.1], [-4.06, 1.92, 10.48], [0.0, 0.0, 11.8], [-4.07, 1.92, 13.17], [-5.42, 0.0, 14.52], [-4.07, 1.92, 15.89], [-5.43, 3.83, 17.18], [-0.0, 0.01, 29.23], [-2.71, 0.01, 29.23], [-1.36, 1.92, 29.23], [-4.07, 1.92, 29.23], [-2.71, 1.92, 27.2], [-0.0, 1.92, 27.2], [-4.07, 0.01, 27.2], [-1.36, 0.01, 27.2], [-0.0, 0.01, 25.17], [-2.71, 0.01, 25.17], [-1.36, 1.92, 25.17], [-4.07, 1.92, 25.17], [-2.7, 1.92, 23.16], [-0.01, 1.92, 23.16], [-4.07, 0.01, 23.18], [-1.36, 0.01, 23.18], [0.01, 0.0, 21.19], [-2.72, 0.0, 21.19], [-1.36, 1.92, 21.13], [-4.07, 1.92, 21.12], [-2.7, 1.92, 19.14], [-0.01, 1.92, 19.14], [-4.07, 0.0, 19.23], [-1.36, 0.0, 19.23]], "largest_force_eV_per_A": 0.027}, "run_times": ["structure search with the learned potential PET-MAD and D3 (42 atoms): 60 s on 16 vCPUs (AMD EPYC).", "r²SCAN+rVV10 relaxation of a slab in our DFT code, 3 runs (18 to 42 atoms): 23 to 683 s each on 16 vCPUs (AMD EPYC, Intel Xeon).", "r²SCAN+rVV10 single point of a slab in our DFT code, 3 runs (18 to 42 atoms): 22 to 271 s each on 16 vCPUs (AMD EPYC)."]}